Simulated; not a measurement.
{"material": "Fe(110) on MgSiN₂(100) (β-NaFeO₂ structure)", "family": "metal films on covalent crystals", "design": {"metal": "Fe(110)", "substrate": "MgSiN2(100)"}, "interface": "Fe(110) on MgSiN₂(100) (β-NaFeO₂ structure)", "metal_structure": "bcc", "model": "A clean film on a clean face, at 0 K. It is strained to a common cell with at least six of its atoms to a layer, and never to a smaller one or a multiple of that, even where the two lattices match, so it usually meets the face at many different sites. The work of adhesion is the work to part them, or twice the metal's surface energy if that is less. The contact angle follows from it by the Young–Dupré equation.", "method": "r²SCAN+rVV10 with PAW at 450 eV, in the DFT code. The learned potential PET-MAD searched for the face's reconstruction and the film's placing, and DFT relaxed the lowest that it found, with the ceramic's lower half held and the film's outer layers rigid. There is no dipole correction. Each material's crystal and surface energy, and an insulator's band edges, were calculated once beforehand, and aren't among this design's timed runs.", "check_against_measurements": {"summary": "This method failed its check. The work of adhesion was compared with published wetting, mostly read at second hand. Nearly all is of liquid drops, whose works were divided by 0.78, the median ratio of the liquids' measured tensions to the calculated surface energies. On 27 pairs, changes were 0.65 J/m² off, where 0.45 was allowed and predicting none gives 0.61, and the values were 0.7 J/m² too high on average, perhaps because the measured faces were oxidised. Changes of metal on one crystal were 0.44 off, against 0.70, and changes of crystal 0.92, against 0.36. The angle was not scored, and the height and the barrier are unchecked. Only six of the listed crystals were compared, and no film of Sb, Bi or a compound.", "properties": {}}, "warnings": ["PET-MAD has no spin and distorts iron films, so this placing is little better than random. A defect left in the film can lower the work by about 0.25 J/m².", "The pair was screened for reactions by a potential with no spin, which can miss this metal's."], "work_of_adhesion_J_per_m2": 2.6, "work_to_part_J_per_m2": 2.6, "work_to_part_before_sides_relax_J_per_m2": 3.69, "work_to_part_by_PET_MAD_J_per_m2": 2.54, "contact_angle_degrees": 95, "metal_surface_energy_J_per_m2": 2.84, "ceramic_surface_energy_mean_of_both_faces_J_per_m2": 2.28, "first_layer_above_highest_ceramic_atom_angstrom": 1.77, "first_layer_to_nearest_ceramic_atom": {"Fe–N": {"least_angstrom": 2.04, "mean_angstrom": 2.5}, "Fe–Mg": {"least_angstrom": 2.49, "mean_angstrom": 2.95}, "Fe–Si": {"least_angstrom": 2.29, "mean_angstrom": 2.96}}, "in_the_top_angstrom_of_a_cell_of_the_bare_face": "3 N, 2 Mg and 2 Si", "area_angstrom2": 64.2, "film_principal_strains": [0.0403, -0.0269], "angle_as_laid_between_film_shortest_in_plane_bond_and_face_shortest_repeat_degrees": 44.1, "k_mesh": [4, 3, 1], "electron_barrier_with_HSE06_edges_eV": 2.83, "ceramic_HSE06_gap_on_its_mesh_eV": 5.58, "barrier_range_over_the_middle_atoms_eV": 0.61, "barrier_definition": "The bulk's HSE06 conduction edge, lined up on the electrostatic potential at the slab's middle atoms, less the slab's r²SCAN+rVV10 Fermi level. The range is the span of those atoms' line-ups. That span is between single sites of a thin, relaxed slab, and isn't the mean's error. In 173 test designs the innermost atoms alone moved the mean by at most about 0.25 eV.", "bulk_HSE06_and_r2SCAN_edges_seconds_on_16_CPUs": 57, "crystals": ["MgSiN₂ is indexed in Pna21, with a = 5.263 Å, b = 6.444 Å, c = 4.979 Å, as DFT relaxed it. It started from the Materials Project's entry mp-3677, which PET-MAD relaxed first."], "structure_relaxed_by_PET_MAD": {"cell_angstrom": [[-6.444, 0.0, 0.0], [0.0, -9.957, 0.0], [0.0, 0.0, 27.434]], "elements": ["N", "N", "Mg", "Mg", "Si", "Si", "N", "N", "N", "N", "Si", "Si", "Mg", "Mg", "N", "N", "N", "N", "Mg", "Mg", "Si", "Si", "N", "N", "N", "N", "Si", "Si", "Mg", "Mg", "N", "N", "N", "N", "Mg", "Mg", "Si", "Si", "N", "N", "N", "N", "Si", "Si", "Mg", "Mg", "N", "N", "N", "N", "Mg", "Mg", "Si", "Si", "N", "N", "N", "N", "Si", "Si", "Mg", "Mg", "N", "N", "Fe", "Fe", "Fe", "Fe", "Fe", "Fe", "Fe", "Fe", "Fe", "Fe", "Fe", "Fe", "Fe", "Fe", "Fe", "Fe", "Fe", "Fe", "Fe", "Fe", "Fe", "Fe", "Fe", "Fe", "Fe", "Fe", "Fe", "Fe", "Fe", "Fe", "Fe", "Fe", "Fe", "Fe", "Fe", "Fe", "Fe", "Fe", "Fe", "Fe", "Fe", "Fe", "Fe", "Fe"], "positions_angstrom": [[-5.499, -0.466, 5.5], [-5.499, -5.445, 5.5], [-5.625, -2.476, 5.537], [-5.625, -7.455, 5.537], [-2.481, -2.378, 6.056], [-2.481, -7.356, 6.056], [-2.608, -0.76, 5.852], [-2.608, -5.739, 5.852], [-3.867, -3.265, 6.28], [-3.867, -8.244, 6.28], [-4.124, -5.024, 6.349], [-4.124, -0.045, 6.349], [-0.771, -0.059, 6.391], [-0.771, -5.037, 6.391], [-0.985, -2.954, 6.592], [-0.985, -7.933, 6.592], [-4.21, -0.424, 8.116], [-4.21, -5.403, 8.116], [-4.063, -2.541, 8.281], [-4.063, -7.519, 8.281], [-0.795, -2.474, 8.318], [-0.795, -7.452, 8.318], [-0.62, -0.756, 8.411], [-0.62, -5.734, 8.411], [-5.841, -3.252, 8.925], [-5.841, -8.23, 8.925], [-5.635, -4.978, 9.025], [-5.635, -9.957, 9.025], [-2.43, -0.06, 9.099], [-2.43, -5.038, 9.099], [-2.22, -2.935, 9.228], [-2.22, -7.914, 9.228], [-5.446, -0.441, 10.708], [-5.453, -5.417, 10.726], [-5.686, -2.559, 10.877], [-5.626, -7.512, 10.86], [-2.431, -2.497, 10.931], [-2.407, -7.456, 10.942], [-2.602, -0.762, 11.043], [-2.592, -5.735, 11.05], [-3.856, -3.244, 11.578], [-3.82, -8.222, 11.603], [-4.033, -4.978, 11.639], [-4.041, -9.958, 11.637], [-0.78, -0.034, 11.663], [-0.783, -5.073, 11.787], [-1.052, -2.991, 11.903], [-0.963, -7.876, 11.912], [-4.259, -0.452, 13.304], [-4.238, -5.473, 13.304], [-4.067, -2.546, 13.543], [-4.02, -7.588, 13.622], [-0.844, -2.492, 13.57], [-0.804, -7.487, 13.618], [-0.604, -0.783, 13.545], [-0.614, -5.778, 13.836], [-5.88, -3.289, 14.15], [-5.887, -8.301, 14.376], [-5.561, -4.988, 14.344], [-5.642, -10.07, 14.332], [-2.43, -10.101, 14.194], [-2.522, -5.119, 14.392], [-2.239, -2.8, 14.685], [-2.175, -8.026, 14.558], [-4.422, -5.215, 16.425], [-6.843, -5.863, 16.23], [-5.012, -7.8, 16.214], [-9.129, -7.102, 16.212], [-7.254, -8.56, 16.003], [-5.57, -10.447, 16.522], [-9.713, -9.56, 16.482], [-7.807, -11.488, 16.224], [-5.945, -13.2, 16.162], [-10.089, -12.043, 16.29], [-8.397, -3.827, 16.39], [-4.542, -3.458, 18.045], [-6.884, -4.375, 18.067], [-5.326, -6.382, 18.064], [-9.202, -5.433, 18.044], [-7.612, -7.285, 18.029], [-5.795, -8.827, 18.115], [-9.95, -7.957, 18.108], [-8.019, -9.869, 18.037], [-6.394, -11.862, 18.094], [-10.471, -10.823, 18.174], [-8.708, -12.438, 18.122], [-4.216, -5.046, 19.915], [-6.56, -5.951, 19.915], [-4.802, -7.761, 19.915], [-8.903, -6.856, 19.915], [-7.146, -8.667, 19.915], [-5.388, -10.477, 19.915], [-9.489, -9.572, 19.915], [-7.731, -11.382, 19.915], [-5.974, -13.193, 19.915], [-10.075, -12.288, 19.915], [-8.317, -4.141, 19.915], [-3.924, -3.688, 21.934], [-6.267, -4.593, 21.934], [-4.509, -6.404, 21.934], [-8.61, -5.498, 21.934], [-6.853, -7.309, 21.934], [-5.095, -9.119, 21.934], [-9.196, -8.214, 21.934], [-7.438, -10.024, 21.934], [-5.681, -11.835, 21.934], [-9.782, -10.93, 21.934], [-8.024, -12.74, 21.934]]}, "structure_relaxed_by_DFT": {"cell_angstrom": [[-6.444, 0.0, 0.0], [0.0, -9.957, 0.0], [0.0, 0.0, 27.434]], "elements": ["N", "N", "Mg", "Mg", "Si", "Si", "N", "N", "N", "N", "Si", "Si", "Mg", "Mg", "N", "N", "N", "N", "Mg", "Mg", "Si", "Si", "N", "N", "N", "N", "Si", "Si", "Mg", "Mg", "N", "N", "N", "N", "Mg", "Mg", "Si", "Si", "N", "N", "N", "N", "Si", "Si", "Mg", "Mg", "N", "N", "N", "N", "Mg", "Mg", "Si", "Si", "N", "N", "N", "N", "Si", "Si", "Mg", "Mg", "N", "N", "Fe", "Fe", "Fe", "Fe", "Fe", "Fe", "Fe", "Fe", "Fe", "Fe", "Fe", "Fe", "Fe", "Fe", "Fe", "Fe", "Fe", "Fe", "Fe", "Fe", "Fe", "Fe", "Fe", "Fe", "Fe", "Fe", "Fe", "Fe", "Fe", "Fe", "Fe", "Fe", "Fe", "Fe", "Fe", "Fe", "Fe", "Fe", "Fe", "Fe", "Fe", "Fe", "Fe", "Fe"], "positions_angstrom": [[-5.499, -0.466, 5.5], [-5.499, -5.445, 5.5], [-5.625, -2.476, 5.537], [-5.625, -7.455, 5.537], [-2.481, -2.378, 6.056], [-2.481, -7.356, 6.056], [-2.608, -0.76, 5.852], [-2.608, -5.739, 5.852], [-3.867, -3.265, 6.28], [-3.867, -8.244, 6.28], [-4.124, -5.024, 6.349], [-4.124, -0.045, 6.349], [-0.771, -0.059, 6.391], [-0.771, -5.037, 6.391], [-0.985, -2.954, 6.592], [-0.985, -7.933, 6.592], [-4.21, -0.424, 8.116], [-4.21, -5.403, 8.116], [-4.063, -2.541, 8.281], [-4.063, -7.519, 8.281], [-0.795, -2.474, 8.318], [-0.795, -7.452, 8.318], [-0.62, -0.756, 8.411], [-0.62, -5.734, 8.411], [-5.841, -3.252, 8.925], [-5.841, -8.23, 8.925], [-5.635, -4.978, 9.025], [-5.635, -9.957, 9.025], [-2.43, -0.06, 9.099], [-2.43, -5.038, 9.099], [-2.22, -2.935, 9.228], [-2.22, -7.914, 9.228], [-5.46, -0.448, 10.71], [-5.455, -5.431, 10.713], [-5.682, -2.55, 10.875], [-5.659, -7.529, 10.871], [-2.429, -2.494, 10.929], [-2.412, -7.474, 10.941], [-2.613, -0.764, 11.037], [-2.599, -5.744, 11.042], [-3.857, -3.25, 11.553], [-3.842, -8.227, 11.573], [-4.04, -4.982, 11.63], [-4.05, -9.961, 11.637], [-0.791, -0.067, 11.718], [-0.781, -5.054, 11.738], [-1.038, -2.963, 11.896], [-1.0, -7.93, 11.91], [-4.272, -0.47, 13.297], [-4.246, -5.456, 13.295], [-4.056, -2.554, 13.524], [-4.02, -7.544, 13.554], [-0.868, -2.5, 13.599], [-0.822, -7.498, 13.624], [-0.635, -0.779, 13.635], [-0.609, -5.778, 13.682], [-5.874, -3.287, 14.16], [-5.848, -8.262, 14.315], [-5.611, -5.008, 14.306], [-5.633, -10.028, 14.36], [-2.475, -10.054, 14.229], [-2.464, -5.055, 14.242], [-2.255, -2.906, 14.626], [-2.22, -7.944, 14.602], [-4.312, -5.112, 16.481], [-6.669, -5.845, 16.43], [-5.023, -7.739, 16.258], [-9.005, -6.873, 16.322], [-7.254, -8.701, 16.301], [-5.368, -10.483, 16.59], [-9.612, -9.514, 16.602], [-7.668, -11.306, 16.372], [-5.864, -13.134, 16.195], [-9.992, -12.154, 16.344], [-8.4, -4.043, 16.46], [-3.971, -3.654, 18.409], [-6.331, -4.534, 18.403], [-4.615, -6.39, 18.41], [-8.692, -5.467, 18.409], [-6.952, -7.266, 18.381], [-5.175, -9.043, 18.438], [-9.267, -8.144, 18.451], [-7.498, -9.981, 18.419], [-5.742, -11.842, 18.439], [-9.844, -10.913, 18.471], [-8.069, -12.688, 18.417], [-4.296, -5.008, 20.449], [-6.639, -5.913, 20.449], [-4.882, -7.723, 20.449], [-8.982, -6.818, 20.449], [-7.225, -8.628, 20.449], [-5.468, -10.439, 20.449], [-9.568, -9.534, 20.449], [-7.811, -11.344, 20.449], [-6.053, -13.154, 20.449], [-10.154, -12.249, 20.449], [-8.397, -4.102, 20.449], [-4.003, -3.65, 22.468], [-6.346, -4.555, 22.468], [-4.589, -6.365, 22.468], [-8.69, -5.46, 22.468], [-6.932, -7.271, 22.468], [-5.175, -9.081, 22.468], [-9.275, -8.176, 22.468], [-7.518, -9.986, 22.468], [-5.76, -11.797, 22.468], [-9.861, -10.892, 22.468], [-8.104, -12.702, 22.468]]}, "run_times": ["search of a film's placings with PET-MAD (108 atoms): 120 s on 16 vCPUs (Intel Xeon).", "r²SCAN+rVV10 relaxation of a slab (108 atoms): 941 s on 60 vCPUs (AMD EPYC).", "r²SCAN+rVV10 relaxation of a slab, 6 runs (44 to 64 atoms): 48 to 341 s each on 16 vCPUs (AMD EPYC, Intel Xeon).", "r²SCAN+rVV10 levels of a slab (108 atoms): 76 s on 60 vCPUs (Intel Xeon)."]}